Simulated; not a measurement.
{"step": "SiHF* → SiF* + H*", "face": "tetragonal MoSi₂(110)", "about": "Part of a network of reactions for the thermal atomic layer deposition of MoSi2 on itself. The slab was cut from the crystal at rev-vdW-DF2's lattice (a = 3.215, c = 7.867 Å), and is 6.8 Å thick, with its lowest 50% of atoms held and Mo and Si outermost. In rev-vdW-DF2 its surface energy is 8% above that of the lowest face that was tried, (112), at chemical potentials midway between those of the film's equilibria with its two neighbouring solids. In rev-vdW-DF2's tests of this slab with Cl, CO and an adatom, a finer k-mesh than the energies' moved an energy of adsorption by up to 0.005 eV (0.2%), a wider cell (where the site was the same) by 0.007 eV (0.3%), and more held layers by 0.04 eV (2.1%), where the percentages are of those energies' mean size. The film is taken to be this form of the crystal, though it may grow in another, or be amorphous.", "method": "Plane-wave PAW DFT in our DFT code. rev-vdW-DF2 made the structures and vibrations, from starts that learned potentials proposed, and r²SCAN+rVV10, optB88-vdW and RPBE are single points on those structures. optB88-vdW is close kin to rev-vdW-DF2, so their agreement shows little, and RPBE has no dispersion, so it binds large fragments too weakly. A star marks what is adsorbed. Each fragment is alone in its cell on a clean face, where a film that grows is crowded and rough. Energies are electronic, with no zero-point energy unless they say so. The slab is Mo28Si56, with its lowest 42 atoms held, in a cell of 1.25 nm² by 22.5 Å, with a dipole correction. Its k-mesh is 2×2 shifted for structures and 3×3 for energies, which are extrapolated from a Gaussian smearing of 0.2 eV. Each energy had a search for lower electronic states. rev-vdW-DF2's also tested for a magnet, and the other methods have spin only where it found one. Wavenumbers are with the slab held still, so by the reduced mass the stretch of a bond to one of its atoms is too low, by up to about half where that atom is much the lighter. Reactants and products are each at their lowest found, and apart, from runs that aren't among those timed here. Atoms count as bonded within 1.22 times the sum of their covalent radii plus 0.1 Å, and hollows of different stacking aren't told apart.", "search": "The learned potential PET-MAD began 18 scans and 40 guesses with the bonds half made, and refined the lowest, which it also tried at 24 other places. Another learned potential climbed from 32 copies of the lowest tops. DFT tried 2 of the lowest paths, and a lower one may exist. Moves between sites and conformers are taken to be faster than the step. One calculator jumped between all these structures, which is the likely cause of any warning on its trajectory's energy.", "known_errors": ["Against 15 barriers of small molecules on Ru, Rh, Ir and NiAl, derived from measurements (three are those of functionals that match molecular beams, one of them RPBE), the mean absolute error was 0.41 eV (46% of the mean size) in rev-vdW-DF2, 0.50 (55%) in r²SCAN+rVV10, 0.35 (39%) in optB88-vdW and 0.16 (18%) in RPBE. On average rev-vdW-DF2 put the 7 from the gas 0.56 eV (77%) too low, the 5 splittings on the surface 0.29 eV (31%) too low and the 3 recombinations 0.28 eV (22%) too high. In rev-vdW-DF2, 29 differences between them of over 0.2 eV (0.87 on average) were 58% off, and 86% had the right sign. So rev-vdW-DF2 missed our pass mark (0.2 eV and 25%, with differences under 50% off and 85% right in sign). RPBE met it. Trends between faces are barely tested. No measured case had a halogen, a precursor or a large ligand, or was on Mo or a silicide.", "A random 162 steps were searched again on PET-MAD alone, about three times as hard and from another seed. In rev-vdW-DF2 its top was over 0.1 eV lower (about 14% of a typical barrier) in 24, and that much higher in 11. Only 10 of the lower ones were converged saddles that lead to the products, and those were at most 0.5 eV lower.", "As a test of the program alone, VASP made r²SCAN+rVV10 single points on the same structures for 1099 steps of smaller fragments without spin. Its barriers differed from our DFT code's by a mean 0.004 eV (0.6% of their mean size), and by at most 0.03."], "outcome": "The top is a saddle that was converged on DFT's forces, with a negative curvature along its mode. DFT relaxations from its two sides gave the structures before and after it. Those could stop at 0.05 eV/Å, so either may be a shelf and no true minimum.", "top_above_the_reactants_eV": {"r²SCAN+rVV10": 0.74, "optB88-vdW": 0.59, "RPBE": 0.62}, "reaction_energy_eV": {"rev-vdW-DF2": 0.12, "r²SCAN+rVV10": 0.2, "optB88-vdW": 0.11, "RPBE": 0.13, "range": "0.09 eV, 64% of their mean size (0.09 eV without RPBE)", "signs": "agree"}, "rates": {"about": "By transition-state theory, at kT/h over the highest in free energy of the top and the two sides, with no tunnelling, diffusion or count of equivalent paths. Where two fragments meet, a constant is per site, and is to be multiplied by both coverages. The adsorbate's atoms vibrate harmonically on a rigid slab, with imaginary modes and those under 50 cm⁻¹ raised to that, which understates the entropy of what is loosely bound.", "°C": [200, 300, 400], "forward": {"rev-vdW-DF2_zero_point_change_to_the_top_eV": -0.03, "rev-vdW-DF2_prefactor_over_the_top_at_300_°C_per_s": "1.5e+13", "log10_rate_constant_per_s": {"rev-vdW-DF2": [6.6, 7.8, 8.6], "r²SCAN+rVV10": [5.6, 7.0, 7.9], "optB88-vdW": [7.1, 8.2, 9.0], "RPBE": [6.9, 8.0, 8.8], "range": [1.5, 1.2, 1.1], "range_without_RPBE": [1.5, 1.2, 1.1]}}, "backward": {"rev-vdW-DF2_zero_point_change_to_the_top_eV": 0.01, "rev-vdW-DF2_prefactor_over_the_top_at_300_°C_per_s": "3.1e+12", "log10_rate_constant_per_s": {"rev-vdW-DF2": [6.8, 7.8, 8.5], "r²SCAN+rVV10": [6.6, 7.6, 8.3], "optB88-vdW": [7.2, 8.1, 8.7], "RPBE": [7.2, 8.1, 8.8], "range": [0.6, 0.5, 0.5], "range_without_RPBE": [0.6, 0.5, 0.4]}}}, "in_rev-vdW-DF2": {"apart": {"SiHF*": "Si to 2 Mo and 2 Si; H to 1 Mo", "SiF*": "Si to 2 Mo and 2 Si", "H*": "H to 1 Mo"}, "along_the_path": {"before": {"eV_against_the_top_on_the_structures_mesh": -0.65, "parting_Si2–H3_Å": 1.78, "bonded": "Si to 2 Mo and 2 Si; H to 1 Mo"}, "top": {"eV_against_the_top_on_the_structures_mesh": 0.0, "parting_Si2–H3_Å": 3.1, "bonded": "Si to 2 Mo and 2 Si; H to 1 Si"}, "after": {"eV_against_the_top_on_the_structures_mesh": -0.1, "parting_Si2–H3_Å": 3.54, "bonded": "Si to 2 Mo and 2 Si; H to 1 Si"}}, "at_the_top": {"bonds_to_the_slab_Å": {"Si2–Si(s)": [2.27, 2.27], "Si2–Mo(s)": [2.69, 2.92], "H3–Si(s)": [1.56]}, "own_bonds_Å": {"F1–Si2": 1.62}, "bader_charge_e": -0.9, "bader_charges_e": {"F1": -0.86, "Si2": 0.55, "H3": -0.59}, "work_function_eV": {"clean": 4.45, "with_it": 4.84}, "d_band_centre_of_the_bonded_atoms_when_clean_eV": -0.11, "largest_move_of_a_slab_atom_Å": 0.39, "wavenumbers_cm-1": "428i 86 90 142 268 339 695 843 1731", "structure_Å": "F1 0.00 0.00 3.24; Si2 0.06 0.12 1.63; H3 1.46 -2.65 1.72; Si(s) 1.48 -0.39 -0.06; Si(s) -1.47 0.23 -0.04; Mo(s) -0.42 -2.24 -0.01; Mo(s) 0.44 2.20 -0.04; Si(s) 2.25 -2.82 0.39"}}, "run_times": ["a search for a fragment's poses with the learned potential PET-MAD (87 atoms): 181 s on 16 vCPUs (Intel Xeon).", "a search for a step's saddles with the learned potential PET-MAD (87 atoms): 2,116 s on 16 vCPUs (Intel Xeon).", "rev-vdW-DF2 search for a saddle and its ends in our DFT code, with the learned potential PET-MAD choosing the steps, 2 runs (87 atoms): 124 to 1,578 s each on 16 vCPUs (AMD EPYC).", "rev-vdW-DF2 relaxation of a slab in our DFT code (84 atoms): 23 s on 16 vCPUs (AMD EPYC).", "rev-vdW-DF2 single point on a slab in our DFT code, with a search for lower electronic states, 3 runs (84 to 87 atoms): 35 to 330 s each on 16 vCPUs (AMD EPYC, Intel Xeon).", "r²SCAN+rVV10 single point on a slab in our DFT code, with a search for lower electronic states, 2 runs (84 to 87 atoms): 110 to 251 s each on 16 vCPUs (AMD EPYC, Intel Xeon).", "optB88-vdW single point on a slab in our DFT code, with a search for lower electronic states, 2 runs (84 to 87 atoms): 48 to 63 s each on 16 vCPUs (AMD EPYC, Intel Xeon).", "RPBE single point on a slab in our DFT code, with a search for lower electronic states, 2 runs (84 to 87 atoms): 32 to 101 s each on 16 vCPUs (Intel Xeon).", "searches for saddles and their ends with a learned potential, and not DFT (87 atoms): 14 s on one shared H100.", "rev-vdW-DF2 force constants of an adsorbate by finite differences in our DFT code (87 atoms): 354 s on 16 vCPUs (Intel Xeon)."]}